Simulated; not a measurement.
{"formula": "Ti4Fe7Ge6", "space_group": "Im-3m", "property": "electric field gradients and quadrupole couplings", "method": {"name": "r²SCAN", "program": "dft", "known_error": "In our tests on 74 crystals, none a known magnet or with a U, 83 quadrupole couplings lay typically 10% from the measured ones, but small ones can be far off, and in four salts with nearly degenerate d orbitals Fe's Mössbauer splittings were mostly 1.6 to 3 times too large."}, "notes": ["The gradients are for atoms at rest. Vzz is the tensor's principal value of largest size. A coupling is the size of eQVzz/h, for the isotope's tabulated quadrupole moment Q (Stone, IAEA, INDC(NDS)-0833, 2021). A site's number counts its element's sites in the structure's order.", "The remaining notes are on the crystal's structure and ground state.", "r²SCAN puts the magnetic metals Cr, Fe and Co too low in energy beside many of their compounds, so one that has been made can seem unstable, most of all where that element is among its competing phases.", "r²SCAN can give a metal moments that are too large, or that the real one lacks, and can choose the wrong order."], "caution": "Some of these results are doubtful; see the notes after them.", "structure": {"cell": {"a": 7.753}, "sites": [["Ti", "8c", 0.25, 0.25, 0.25], ["Fe", "2a", 0, 0, 0], ["Fe", "12d", 0.25, 0, 0.5], ["Ge", "12e", 0.3072, 0, 0]], "relaxed_in": "r²SCAN", "starting_structure": "a guess, made by putting other elements into another crystal's structure, and relaxing or resizing it with learned potentials"}, "values": {"sites": {"Ti": {"Vzz_1e21_V_per_m2": 6.64, "asymmetry": 0.02, "Vzz_axis": "along ⟨111⟩", "isotope": "49Ti", "quadrupole_coupling_size_MHz": 39.7, "highest_NQR_line_MHz": 8.5}, "Fe1": {"Vzz_1e21_V_per_m2": 0.52, "asymmetry": 0.0}, "Fe2": {"Vzz_1e21_V_per_m2": 1.1, "asymmetry": 0.0}, "Ge": {"Vzz_1e21_V_per_m2": -2.86, "asymmetry": 0.83, "isotope": "73Ge", "quadrupole_coupling_size_MHz": 13.6, "highest_NQR_line_MHz": 2.13}}}, "ground_state": {"method": "r²SCAN", "program": "dft", "energy_above_hull_meV_per_atom": 103, "magnetic_order": "ferrimagnetic", "kind_of_order_is_decided_in_this_method": false}, "notes_on_the_results": {"notes": ["Among the atoms of Ti, Vzz lies along 4 different directions.", "At Fe1, Fe2 and Ge, a coarser mesh of k-points may change the gradient by up to a quarter, or by 0.04 × 10²¹ V/m² where it is small.", "The gradients are those of the magnetic state, whose order, uneven filling of the orbitals or slight distortion can give a site a gradient or an asymmetry that the structure's symmetry forbids. Where it makes a site's atoms differ, the largest is given. Vzz runs from −0.76 to +1.10 at Fe2 and from −2.86 to +1.78 at Ge. An NQR line leaves out the hyperfine field of that order, which would split it.", "Where the asymmetry is near 1, Vzz's sign and axis say little.", "The remaining notes are on the crystal's structure and ground state.", "The magnetic order is undecided, since the lowest states are too close to rank with confidence.", "In its magnetic order, a distortion strains the crystal by up to 0.5% and shifts atoms by up to 0.07 Å, which is averaged out in the structure that is given."]}, "run_times": {"this_property": ["r²SCAN single point with electric field gradients, 2 runs (17 atoms, spin-polarised): 2.4 min (8×8×8 k-mesh) and 4.3 min (768 k-points) on 16 vCPUs (Intel Xeon)."]}}